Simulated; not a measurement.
{"material": "amorphous SiO₂/largely crystalline HfO₂ with an oxide layer of 50% Gd and 50% Ta", "family": "dipole layers between amorphous silica and largely crystalline hafnia", "design": {"dopant": "Gd", "codopant": "Ta", "share": 50}, "added_cations_1e14_per_cm2": {"Gd": 3.63, "Ta": 3.63}, "method": "Learned potentials made this structure. NEP89 quenched the two films, and PET-MAD relaxed them, and then, with every mass set to 25 u, melted the middle of the stack at 5000 K, held it at 3200 K for 4.5 ps, cooled it to 1400 K in 9 ps and then to 100 K, and relaxed it. r²SCAN in VASP at 420 eV (PAW, Γ point, dipole correction) then relaxed it for up to 12 steps, towards 0.12 eV/Å. Atoms tagged 0 stayed where the potentials put them, and those tagged 2 moved as one body. A threshold shift is the vacuum step of a blank, which is the same stack with a layer of HfO₂, less this stack's. The learned potential is poor for open 4f shells, so it melted Y in place of Gd, and only the DFT relaxation tells the two apart. There Gd is trivalent, with its 4f electrons held in the core, so their levels are left out of the gap. Our DFT code has no PAW file of Eu, Gd or Yb with 4f in the core, so VASP calculated these cells. The undoped ones are our DFT code's.", "check_against_measurements": "This method missed its check: for six elements, differences between mean shifts were 0.32 V off, where 0.25 was allowed and predicting no change gives 0.44. That supports a large change's direction, and not its size. The other quantities are unchecked. Measured with Gd alone, in other stacks: about −0.35 V from a cap of unknown dose, though +0.11 V without the gate's silicon overlayer (Caraveo-Frescas et al., Applied Physics Letters, 2012).", "limits": "There is no silicon channel, gate metal or fixed charge, and the layer was put at the interface by hand. The potentials have no explicit long-range electrostatics. PET-MAD's energies favour large dipoles more than r²SCAN's do, so it probably exaggerates differences between layers. The slab's free faces can set its gap. The melt's height is fixed by an assumed volume for each oxide, which the added thickness mostly repeats.", "note": "This is one small glass. Its step scatters from glass to glass by 0.6 to 1.2 V, depending on the layer, so only the mean of many is a prediction. A state's shares are of its weight inside VASP's PAW spheres, and another division would give other shares.", "zero_of_the_shifts": "The blank only adds HfO₂ to HfO₂, which should shift nothing, yet its vacuum step lies 0.26 ± 0.05 V from that of the stack with no layer, for an unknown cause. So the zero of these shifts is unsure by about that much, and those from the blank were mostly more negative than the measured ones. This layer's mean shift is negative from the blank and positive from the stack with no layer, so the calculation doesn't show which way it moves a threshold.", "threshold_shift_of_all_cells_V": {"mean": -0.164, "standard_error": 0.07, "cells": 128, "mean_from_the_stack_with_no_layer": 0.1}, "r2SCAN": {"vacuum_step_hafnia_less_silica_eV": -1.527, "slab_gap_eV": 4.123, "highest_filled_state_shares": {"O": 0.91, "Si": 0.0, "Hf": 0.04, "Gd": 0.04, "Ta": 0.01}, "lowest_empty_state_shares": {"O": 0.15, "Si": 0.0, "Hf": 0.24, "Gd": 0.01, "Ta": 0.59}, "threshold_shift_V": 0.175, "largest_force_left_eV_per_angstrom": 0.106, "dopants": {"Gd": {"effective_coordination_number": 5.71, "oxygen_bond_angstrom": 2.303, "share_of_its_oxygens_on_Si": 0.29, "share_of_its_oxygens_on_Hf": 0.57}, "Ta": {"effective_coordination_number": 5.17, "oxygen_bond_angstrom": 1.953, "share_of_its_oxygens_on_Si": 0.05, "share_of_its_oxygens_on_Hf": 0.71}}, "Si_O_Si_bridges": 45, "oxygens_on_one_Si": 6, "O_O_bonds": 0}, "structure_from_the_learned_potentials": {"cell_angstrom": [10.5, 10.5, 29.0], "elements": "O O O O Si O O Si O Si O Si O O O O O Si Si O O Si Si Si O Si O O O Si O O O Si Si O O O Si O Si O O Si O Si O O Si O O O O O Si O O O O O O Si O Si Si O O O Si O O Si O O Hf O O O O O Hf O Hf Hf O O O Hf Hf O Hf Hf O O Hf Hf O O O O O O O O O Hf O O Hf Hf O O O O O O O Hf O O O Hf Hf Hf O Hf Hf O O O Hf O O O Hf O O O Hf O Hf O Hf O Gd O O O Gd Ta O O O Ta O Gd O O Ta O Ta O Gd O O O O O", "tags": "111010101100111010101010011111110101000001110000000000011001110011110001112212122212112122222111111122121221212212112121112111222212211221112122111111111111111111111111", "positions_angstrom": [[2.136, 3.734, 18.372], [7.564, 7.97, 9.644], [9.878, 2.328, 11.792], [5.884, 2.443, 5.315], [0.646, 2.891, 10.941], [0.564, 1.267, 5.23], [7.27, 1.434, 11.788], [8.22, 1.629, 8.115], [9.071, 6.015, 9.02], [4.198, 5.144, 10.299], [4.979, 0.571, 7.08], [3.121, 4.092, 7.498], [5.74, 0.873, 9.686], [0.491, 8.885, 9.664], [3.021, 6.797, 13.896], [8.508, 2.124, 5.075], [6.292, 9.525, 11.514], [9.2, 8.319, 5.692], [1.554, 8.018, 8.8], [8.0, 7.351, 5.086], [3.03, 8.268, 9.427], [5.835, 0.018, 8.333], [7.51, 8.425, 11.252], [1.862, 1.843, 8.592], [3.276, 1.653, 5.446], [4.463, 7.723, 8.88], [8.436, 2.132, 9.607], [3.274, 4.856, 8.958], [0.227, 4.486, 10.629], [3.992, 5.592, 13.422], [7.926, 4.03, 11.508], [1.168, 6.446, 9.038], [7.012, 6.582, 7.363], [10.427, 5.922, 9.893], [3.934, 6.487, 5.985], [3.738, 5.593, 11.798], [9.583, 1.3, 7.312], [5.411, 6.386, 5.29], [4.66, 1.943, 6.265], [0.157, 7.94, 5.043], [6.974, 6.236, 5.762], [0.846, 9.286, 12.302], [3.188, 1.697, 9.505], [8.31, 2.528, 11.172], [1.915, 0.639, 7.5], [9.534, 1.0, 5.708], [1.792, 3.168, 7.63], [2.84, 7.321, 5.125], [8.152, 7.243, 8.323], [7.395, 0.229, 7.927], [2.162, 9.77, 5.24], [4.149, 7.168, 7.426], [7.429, 4.682, 5.444], [3.195, 5.057, 6.21], [1.643, 8.293, 5.622], [3.623, 4.199, 14.209], [5.029, 6.494, 9.809], [9.048, 9.944, 5.441], [7.467, 2.858, 7.357], [10.274, 6.928, 11.231], [4.652, 3.601, 10.655], [5.964, 0.618, 11.272], [4.41, 3.12, 7.354], [1.981, 0.748, 5.855], [3.654, 2.332, 10.936], [0.632, 1.979, 9.605], [5.422, 8.997, 8.651], [2.167, 2.814, 11.558], [7.337, 3.072, 5.749], [9.196, 7.953, 7.295], [1.437, 8.235, 7.219], [10.437, 8.662, 11.193], [5.667, 6.503, 18.296], [0.354, 8.791, 20.324], [2.162, 0.668, 23.529], [0.41, 7.067, 23.953], [7.228, 8.016, 16.421], [2.166, 9.915, 21.945], [7.394, 3.614, 20.242], [5.663, 9.922, 21.941], [9.161, 0.67, 23.527], [5.663, 7.396, 22.142], [9.181, 10.308, 19.856], [5.662, 0.672, 23.526], [1.696, 1.681, 14.347], [3.43, 7.103, 16.626], [5.662, 2.146, 22.136], [4.024, 7.726, 18.454], [7.414, 8.509, 22.425], [7.413, 4.627, 23.898], [5.662, 5.922, 23.53], [0.414, 3.255, 22.427], [3.914, 4.626, 23.902], [9.052, 6.508, 18.274], [7.313, 7.697, 18.411], [9.054, 5.076, 19.853], [7.353, 6.141, 20.055], [5.676, 1.284, 18.334], [9.334, 8.994, 18.273], [3.682, 6.124, 19.698], [0.412, 4.625, 23.898], [9.163, 7.39, 22.132], [9.289, 1.329, 18.37], [7.416, 7.069, 23.952], [7.433, 8.864, 20.18], [7.413, 3.259, 22.424], [2.162, 7.388, 22.139], [9.048, 0.662, 14.424], [3.911, 8.507, 22.429], [7.424, 2.38, 18.558], [7.413, 9.877, 23.9], [0.411, 9.874, 23.896], [7.449, 0.892, 20.035], [2.163, 2.138, 22.138], [3.846, 0.843, 19.971], [3.898, 8.824, 20.281], [3.91, 7.068, 23.957], [3.911, 2.376, 18.499], [9.164, 2.141, 22.138], [0.455, 0.849, 20.095], [3.936, 3.591, 20.265], [2.135, 4.89, 19.925], [3.912, 3.258, 22.427], [5.634, 5.042, 19.763], [9.18, 3.853, 18.304], [2.146, 10.203, 19.829], [2.162, 5.918, 23.531], [5.662, 4.674, 21.943], [3.912, 1.818, 23.953], [3.914, 9.876, 23.902], [7.154, 6.835, 14.911], [7.411, 1.819, 23.951], [9.16, 9.918, 21.942], [9.221, 3.774, 14.313], [5.656, 10.319, 19.828], [9.163, 4.668, 21.941], [0.412, 1.816, 23.956], [0.75, 6.683, 17.091], [2.114, 3.214, 15.373], [5.564, 9.037, 18.299], [9.162, 5.921, 23.524], [5.654, 3.772, 18.208], [0.413, 8.504, 22.424], [2.165, 4.667, 21.946], [5.543, 3.89, 15.62], [1.23, 8.627, 15.189], [0.444, 2.89, 16.664], [8.929, 9.234, 11.362], [0.564, 10.408, 14.097], [0.453, 2.362, 18.532], [7.491, 7.217, 12.335], [5.489, 5.856, 14.054], [3.756, 2.749, 16.472], [0.214, 7.692, 18.603], [0.486, 6.155, 19.842], [9.634, 4.995, 16.258], [4.528, 1.251, 11.818], [2.01, 8.636, 18.435], [1.967, 6.979, 15.472], [9.056, 6.49, 14.549], [8.183, 2.265, 14.752], [7.272, 5.23, 16.007], [9.011, 5.471, 12.631], [2.036, 1.208, 18.256], [7.621, 2.49, 16.516], [0.392, 3.517, 20.24], [1.22, 5.136, 15.178], [6.493, 2.627, 14.135]]}, "structure_after_r2SCAN": {"cell_angstrom": [10.5, 10.5, 29.0], "elements": "O O O O Si O O Si O Si O Si O O O O O Si Si O O Si Si Si O Si O O O Si O O O Si Si O O O Si O Si O O Si O Si O O Si O O O O O Si O O O O O O Si O Si Si O O O Si O O Si O O Hf O O O O O Hf O Hf Hf O O O Hf Hf O Hf Hf O O Hf Hf O O O O O O O O O Hf O O Hf Hf O O O O O O O Hf O O O Hf Hf Hf O Hf Hf O O O Hf O O O Hf O O O Hf O Hf O Hf O Gd O O O Gd Ta O O O Ta O Gd O O Ta O Ta O Gd O O O O O", "tags": "111010101100111010101010011111110101000001110000000000011001110011110001112212122212112122222111111122121221212212112121112111222212211221112122111111111111111111111111", "positions_angstrom": [[1.167, 4.219, 18.057], [7.547, 8.047, 9.594], [9.79, 2.326, 11.778], [5.884, 2.443, 5.315], [0.58, 2.91, 10.936], [0.564, 1.267, 5.23], [7.139, 1.632, 11.797], [8.22, 1.629, 8.115], [9.041, 6.037, 9.053], [3.955, 5.262, 10.314], [4.979, 0.571, 7.08], [3.121, 4.092, 7.498], [5.73, 0.966, 9.634], [0.342, 8.907, 9.584], [2.086, 7.13, 13.58], [8.508, 2.124, 5.075], [6.221, 9.665, 11.452], [9.2, 8.319, 5.692], [1.474, 8.05, 8.797], [8.0, 7.351, 5.086], [2.946, 8.348, 9.402], [5.835, 0.018, 8.333], [7.362, 8.508, 11.178], [1.862, 1.843, 8.592], [3.276, 1.653, 5.446], [4.377, 7.769, 8.886], [8.42, 2.11, 9.61], [3.216, 4.888, 8.913], [0.193, 4.498, 10.626], [3.151, 5.962, 13.217], [7.918, 4.158, 11.355], [1.13, 6.48, 9.086], [7.012, 6.582, 7.363], [10.391, 5.948, 9.94], [3.934, 6.487, 5.985], [3.094, 5.787, 11.589], [9.583, 1.3, 7.312], [5.411, 6.386, 5.29], [4.66, 1.943, 6.265], [0.157, 7.94, 5.043], [6.974, 6.236, 5.762], [0.728, 9.56, 12.136], [3.18, 1.802, 9.52], [8.247, 2.634, 11.123], [1.915, 0.639, 7.5], [9.534, 1.0, 5.708], [1.792, 3.168, 7.63], [2.84, 7.321, 5.125], [8.152, 7.243, 8.323], [7.395, 0.229, 7.927], [2.162, 9.77, 5.24], [4.149, 7.168, 7.426], [7.429, 4.682, 5.444], [3.195, 5.057, 6.21], [1.643, 8.293, 5.622], [2.741, 4.608, 14.051], [4.882, 6.566, 9.884], [9.048, 9.944, 5.441], [7.467, 2.858, 7.357], [10.197, 7.01, 11.243], [4.476, 3.785, 10.816], [5.884, 0.749, 11.227], [4.41, 3.12, 7.354], [1.981, 0.748, 5.855], [3.563, 2.431, 10.979], [0.617, 1.988, 9.602], [5.368, 9.027, 8.691], [2.071, 2.816, 11.598], [7.337, 3.072, 5.749], [9.196, 7.953, 7.295], [1.437, 8.235, 7.219], [10.346, 8.742, 11.136], [4.678, 6.969, 17.961], [-0.645, 9.279, 19.999], [1.164, 1.215, 23.201], [-0.588, 7.613, 23.625], [6.299, 8.374, 16.069], [1.168, 10.461, 21.617], [6.397, 4.131, 19.951], [4.665, 10.469, 21.613], [8.163, 1.216, 23.199], [4.664, 7.942, 21.814], [8.176, 10.757, 19.524], [4.664, 1.218, 23.197], [0.854, 2.074, 14.186], [2.47, 7.584, 16.307], [4.664, 2.692, 21.807], [3.052, 8.203, 18.117], [6.415, 9.055, 22.097], [6.415, 5.173, 23.57], [4.664, 6.468, 23.202], [-0.584, 3.801, 22.099], [2.916, 5.172, 23.574], [8.089, 6.959, 17.967], [6.325, 8.155, 18.05], [8.048, 5.58, 19.561], [6.355, 6.64, 19.703], [4.685, 1.752, 18.061], [8.354, 9.441, 17.949], [2.69, 6.623, 19.361], [-0.586, 5.171, 23.57], [8.165, 7.937, 21.804], [8.287, 1.77, 18.087], [6.417, 7.615, 23.624], [6.451, 9.355, 19.85], [6.415, 3.805, 22.096], [1.164, 7.934, 21.811], [8.182, 0.938, 14.304], [2.913, 9.053, 22.101], [6.432, 2.84, 18.305], [6.415, 10.423, 23.572], [-0.587, 10.42, 23.568], [6.459, 1.368, 19.745], [1.164, 2.684, 21.809], [2.868, 1.325, 19.696], [2.914, 9.326, 19.947], [2.912, 7.614, 23.629], [2.929, 2.84, 18.248], [8.166, 2.687, 21.809], [-0.541, 1.314, 19.788], [2.938, 4.111, 19.96], [1.157, 5.388, 19.597], [2.914, 3.804, 22.099], [4.637, 5.543, 19.44], [8.204, 4.264, 18.096], [1.176, 10.685, 19.513], [1.164, 6.464, 23.202], [4.664, 5.22, 21.615], [2.914, 2.364, 23.625], [2.916, 10.422, 23.574], [6.388, 7.168, 14.577], [6.413, 2.366, 23.622], [8.162, 10.464, 21.614], [8.397, 4.016, 14.187], [4.672, 10.784, 19.506], [8.165, 5.214, 21.613], [-0.586, 2.362, 23.628], [-0.123, 7.041, 16.84], [1.201, 3.622, 15.18], [4.602, 9.496, 17.973], [8.164, 6.467, 23.196], [4.695, 4.233, 17.932], [-0.585, 9.05, 22.096], [1.167, 5.213, 21.618], [4.676, 4.237, 15.378], [0.224, 8.983, 14.862], [-0.494, 3.304, 16.424], [8.812, 9.245, 11.437], [-0.268, 10.815, 13.671], [-0.544, 2.808, 18.296], [7.123, 7.295, 12.212], [4.639, 6.284, 13.814], [2.824, 3.135, 16.25], [-0.746, 8.148, 18.283], [-0.5, 6.635, 19.551], [8.728, 5.366, 16.099], [4.448, 1.311, 11.78], [1.033, 9.119, 18.124], [1.002, 7.366, 15.161], [8.337, 6.869, 14.468], [7.283, 2.545, 14.537], [6.428, 5.599, 15.713], [8.766, 5.678, 12.675], [1.08, 1.676, 18.01], [6.625, 2.869, 16.271], [-0.554, 4.012, 19.952], [0.242, 5.504, 14.771], [5.628, 2.957, 13.84]]}, "run_times": ["melt and quench of 2 cells with the learned potential PET-MAD, 64 runs (168 atoms): 2,312 to 5,656 s each on 4 vCPUs (AMD EPYC, Intel Xeon).", "r²SCAN relaxation in VASP, 128 runs (168 atoms): 1,260 to 5,704 s each on 16 vCPUs (AMD EPYC, Intel Xeon).", "HSE06 single point in VASP, 4 runs (168 atoms): 2,047 to 4,325 s each on 16 vCPUs (AMD EPYC)."]}